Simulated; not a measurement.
{"property": "migration barrier, by several methods", "host": "ZrO2", "host_structure": "monoclinic", "defect": "interstitial Sn", "charge": 4, "unpaired_electrons": 0, "definition": "The highest point of the lowest path that was found on which the guest can travel without end in at least one direction, counted from the defect's lowest form (a form is a relaxed local minimum), at a fixed charge and spin. As for diffusion in equilibrium, the path needn't pass through that form, though a guest that starts there has to get out of it first. The guest may take a host atom's site while that atom stays beside it (within 3.3 Å for the lowest form, unless the path has a lower one, and about 4.7 Å on the way, or 0.3 Å more in the larger cell). It leaves out the energy to form the defect, and any trapping at others. That path is r²SCAN's, for travel along [1 0 1]. A rough first look in r²SCAN tried the charges +4, +2 and 0. This one was taken as the lowest of those over part of the gap. It needn't be the stable one at a given Fermi level.", "in_every_method": "The structures are r²SCAN's, in fixed supercells on the host's r²SCAN lattice, and the other methods' values are at those. A method shares the doubts of those that it builds on. There is no zero-point, thermal or spin–orbit term, and the two functionals have no added dispersion term. The values are for supercells with no spin polarisation, and a state with opposite moments on two parts of the defect can be lower. A charged cell has a uniform background, and no correction, which would nearly cancel in a barrier.", "check_against_measurements": "The only measured barriers of interstitials in oxides were of H, Li and He in TiO₂, SnO₂ and In₂O₃. The methods agreed far better with each other than with those. The search can miss a lower form or path, which no later method would mend, and a measured barrier can include trapping or be along a harder direction.", "methods": [{"method": "r²SCAN", "program": "dft", "how": "Plane-wave PAW DFT, on the host's r²SCAN lattice, with the supercell fixed and all atoms free. Forms were relaxed from many starts and joined by climbing-image elastic bands, in r²SCAN at 420 eV, in 96 sites with one mean-value k-point. The search then went on from its low forms and hops in 240 sites with the Γ point. In all it took 183 relaxations and 137 bands in r²SCAN. r²SCAN's barrier is from single points on the deciding structures, at 520 eV with one mean-value k-point. Those runs were made earlier, and aren't among the times below.", "known_error": "It missed 5 measured barriers in oxides by 0.42 eV on average (at worst 1.16 too low).", "barrier_eV": 2.27}, {"method": "HSE06", "program": "dft", "how": "r²SCAN's value, plus the change from r²SCAN to HSE06 in self-consistent single points, in 96 sites at 520 eV with one mean-value k-point.", "known_error": "It missed 5 measured barriers in oxides by 0.44 eV on average (at worst 1.17 too low).", "barrier_eV": 2.06}, {"method": "RPA+ on r²SCAN's orbitals", "program": "dft", "how": "r²SCAN's value, plus the change from r²SCAN to exact exchange with random-phase correlation and a local short-range correction, evaluated once on r²SCAN's orbitals. That is for the whole cell of 96 sites at 500 eV, without the cores' correlation, at the one k-point (½, ½, 0).", "known_error": "It missed 5 measured barriers in oxides by 0.47 eV on average (at worst 1.16 too low). Another k-point moved its change by up to 0.24 eV in a test with a small gap, and by 0.03 or less in four others.", "barrier_eV": 2.36, "each_run_with_its_scf": ["29.5 minutes on 32 vCPUs, with 28 GiB", "27.9 minutes on 32 vCPUs, with 28 GiB"]}, {"method": "RPA+ on HSE06's orbitals", "program": "dft", "how": "HSE06's value, plus the change from HSE06 to exact exchange with random-phase correlation and a local short-range correction, evaluated once on HSE06's orbitals. That is for the whole cell of 96 sites at 500 eV, without the cores' correlation, at the one k-point (½, ½, 0).", "known_error": "It missed 5 measured barriers in oxides by 0.47 eV on average (at worst 1.16 too low). Other k-points moved its change by up to 0.05 eV in five hops in Si and Ge.", "barrier_eV": 2.35, "each_run_with_its_scf": ["34.5 minutes on 32 vCPUs, with 40 GiB", "35.3 minutes on 32 vCPUs, with 40 GiB"]}, {"method": "CCSD(T) embedded in RPA+", "program": "dft", "how": "The value in RPA+ on HSE06's orbitals, plus the change when coupled cluster with singles, doubles and perturbative triples replaces it for a region around the defect, in the same cell and at the same k-point. It keeps about 8 to 11 virtual natural orbitals for each occupied one, with an MP2 correction for more. The rest of the crystal stays in RPA+.", "known_error": "It missed 5 measured barriers in oxides by 0.46 eV on average (at worst 1.13 too low). A larger region or more virtual orbitals moved it by up to 0.03 eV in five simple closed-shell hops.", "why_null": "It wasn't run, since a region of whole shells, with all the nearest neighbours of the atoms that change, would have over about 48 occupied orbitals, the limit that was set for these machines' memory.", "barrier_eV": null}], "structures": {"about": "r²SCAN's places in the smaller cell, in Å, of the atoms near the change, at the minimum and then at the saddle, where like atoms are paired by nearness. The saddle needn't lie beside the minimum, so the arrows needn't show a single hop, and an atom's periodic image may be nearer to the guest than the place that is shown.", "unit_cell_ang": [[5.154, 0.0, 0.0], [0.0, 5.226, 0.0], [-0.872, 0.0, 5.259]], "supercell_ang": [[-1.744, 0.0, 10.518], [9.436, 0.0, 5.259], [-0.872, 10.451, 5.259]], "atoms": ["Sn 0.00 0.00 0.00 → 0.77 0.05 1.02", "Zr 0.54 -0.34 3.66 → -0.24 -0.14 4.72", "O -0.24 -1.00 1.68 → -0.45 -1.28 1.65", "O -0.85 1.58 0.81 → -0.66 1.41 0.71", "O -0.62 -1.92 4.29 → -0.65 -2.04 4.31", "O 1.61 1.19 2.38 → 1.74 1.27 2.26", "O -0.33 0.70 -1.83 → -0.27 0.80 -2.06", "O -1.27 0.70 3.39 → -1.22 0.75 3.23", "O 0.28 -1.77 -0.91 → 0.21 -1.78 -0.93", "O 1.22 1.12 5.01 → 1.26 1.19 5.05", "O 1.84 0.93 -0.20 → 1.88 1.17 -0.33", "O -1.63 1.57 6.04 → -1.43 1.32 5.75", "O 1.72 -1.41 5.20 → 1.57 -1.39 5.35", "O 2.09 -1.53 2.59 → 2.14 -1.53 2.50", "O -1.01 -1.07 6.94 → -0.96 -0.95 6.70", "O 2.62 -1.47 -0.06 → 2.40 -1.23 0.07", "Zr 1.81 -0.47 -1.97 → 1.46 -0.37 -1.85", "Zr 3.25 0.01 1.46 → 3.54 -0.03 1.54", "Zr 1.09 -2.71 1.03 → 1.00 -2.78 1.02", "O -2.52 -1.34 0.07 → -2.64 -1.46 0.04", "Zr -2.31 0.08 1.68 → -2.20 0.00 1.49", "Zr 1.01 2.78 1.07 → 1.04 2.92 1.00", "Zr 0.16 -2.64 6.16 → 0.14 -2.75 6.28", "Zr -1.62 2.38 -1.21 → -1.50 2.25 -1.21"]}, "run_times": ["r²SCAN single point, in the DFT code, 2 runs (97 atoms): 11 s each on 16 vCPUs (AMD EPYC).", "HSE06 single point, in the DFT code, 2 runs (97 atoms): 53 s each on 16 vCPUs (AMD EPYC).", "RPA+ single point on r²SCAN's orbitals, in the DFT code, 2 runs (97 atoms): 1,676 to 1,772 s each on 32 vCPUs (AMD EPYC).", "RPA+ single point on HSE06's orbitals, in the DFT code, 2 runs (97 atoms): 2,072 to 2,119 s each on 32 vCPUs (AMD EPYC)."]}